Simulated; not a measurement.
{"formula": "Y2IrIn8", "space_group": "P4/mmm", "property": "electric field gradients and quadrupole couplings", "method": {"name": "r²SCAN", "program": "dft", "known_error": "These runs use's own PAW data, which differ from the ground state's."}, "notes": ["The gradients are for atoms at rest. Vzz is the tensor's principal value of largest size. A coupling is the size of eQVzz/h, for the isotope's tabulated quadrupole moment Q (Stone, IAEA, INDC(NDS)-0833, 2021). A site's number counts its element's sites in the structure's order.", "Spin–orbit coupling is left out, which can move the gradients at and beside Ir and In. In our tests it moved some heavy elements' by next to nothing, and Bi's in Bi₂Se₃ by over half."], "caution": "Some of these results are doubtful; see the notes after them.", "values": {"sites": {"Y": {"Vzz_1e21_V_per_m2": null}, "Ir": {"Vzz_1e21_V_per_m2": 3.7, "asymmetry": 0.0, "Vzz_axis": "along c", "isotope": "191Ir", "quadrupole_coupling_size_MHz": 73.0, "highest_NQR_line_MHz": 36.5}, "In1": {"Vzz_1e21_V_per_m2": 12.7, "asymmetry": 0.18, "isotope": "115In", "quadrupole_coupling_size_MHz": 236, "highest_NQR_line_MHz": 39.3}, "In2": {"Vzz_1e21_V_per_m2": 9.49, "asymmetry": 0.0, "isotope": "115In", "quadrupole_coupling_size_MHz": 177, "highest_NQR_line_MHz": 29.5}, "In3": {"Vzz_1e21_V_per_m2": 22.1, "asymmetry": 0.46, "isotope": "115In", "quadrupole_coupling_size_MHz": 413, "highest_NQR_line_MHz": 67.7}}}, "structure": {"cell": {"a": 4.624, "c": 12.094}, "sites": [["Y", "2g", 0, 0, 0.308], ["Ir", "1a", 0, 0, 0], ["In", "2e", 0, 0.5, 0.5], ["In", "2h", 0.5, 0.5, 0.3074], ["In", "4i", 0, 0.5, 0.1229]], "relaxed_in": "r²SCAN", "starting_structure": "a calculated one, made by putting other elements into a structure from the Materials Project or the Crystallography Open Database and relaxing it with the learned potential PET-OMat"}, "ground_state": {"method": "r²SCAN", "program": "dft", "energy_above_hull_meV_per_atom": 0, "magnetic_order": "none"}, "notes_on_the_results": {"notes": ["In 10²¹ V/m², Vzz comes out as −0.04 (asymmetry 0.00) at Y. That isn't given as a value, since it changes much with the k-points.", "At Ir, a coarser mesh of k-points changes the gradient by 9%.", "By Löwdin's projections in the DFT code, Ir's d orbitals hold 8.24 electrons, and dxy + dx²−y² − (dxz + dyz)/2 − dz² is +0.01, with z along the axis of Vzz. These counts move charge from anions to cations, so they compare only between sites with like neighbours, and to about 0.03 electron. A positive imbalance makes Vzz more positive, but uneven p orbitals, which aren't counted, often outweigh it.", "The gradient at Ir is less sure than the known error says.", "At In1, In2 and In3, a coarser mesh of k-points may change the gradient by up to a quarter, or by 0.04 × 10²¹ V/m² where it is small."]}, "run_times": {"this_property": ["r²SCAN single point with electric field gradients (11 atoms, 726 k-points): 59 s on 4 vCPUs (Intel Xeon).", "r²SCAN single point with electric field gradients on a coarser k-mesh as a check (11 atoms, 324 k-points): 29 s on 4 vCPUs (Intel Xeon).", "r²SCAN single point (11 atoms, 324 k-points): 32 s on 4 vCPUs (AMD EPYC).", "Together these used 8.0 vCPU-minutes."]}}